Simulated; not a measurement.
{"formula": "Sn2GeTe3", "space_group": "Immm", "property": "lattice thermal conductivity", "of": {"temperature_K": 300}, "method": {"name": "harmonic phonons by finite displacements in r²SCAN+rVV10", "program": "Our DFT code for the forces and phonopy 4.13 for the interpolation, with our own scripts for the force constants and sums", "known_error": "In our tests of r²SCAN, 11 of 136 crystals with a measured structure had an imaginary mode, and in 7 crystals whose lowest mode was at 20i to 73i cm⁻¹, VASP's lay within 9 cm⁻¹ of it."}, "notes": ["The electrons are smeared by 0.15 eV, which weakens any anomaly that comes from the Fermi surface.", "In a metal an imaginary mode can depend on the functional: in our test on a compound without moments, one of about 70i cm⁻¹ in r²SCAN was a real 75 in PBEsol.", "The k-points can move a metal's low modes far: in our tests a denser mesh raised one by half in one metal, and made a large imaginary one real in another.", "The values leave out spin–orbit coupling."], "caution": "Some of these results are doubtful; see the notes after them.", "structure": {"cell": {"a": 4.378, "b": 6.218, "c": 13.176}, "sites": [["Sn", "4i", 0, 0, 0.3311], ["Ge", "2a", 0, 0, 0], ["Te", "2d", 0.5, 0, 0.5], ["Te", "4j", 0.5, 0, 0.1566]], "relaxed_in": "r²SCAN+rVV10", "starting_structure": "a calculated one from the Alexandria database"}, "values": {"conductivity_W_per_m_K": null}, "ground_state": {"method": "r²SCAN+rVV10", "program": "our DFT code", "energy_above_hull_meV_per_atom": 29, "magnetic_order": "none"}, "notes_on_the_results": {"notes": ["No conductivity was calculated, since the Boltzmann equation needs every phonon to be real.", "The imaginary modes weren't calculated again with more k-points, although too few can make one where the bands are steep.", "There are imaginary modes at 3 of the 5 wavevectors that were calculated. The lowest calculated mode is 85i cm⁻¹ at Γ. It has 60% of its kinetic energy on Ge and 35% on Te, and moves the atoms mostly along b. Ge moves furthest. So the crystal, as calculated, would distort at 0 K, unless zero-point motion prevents it. Heat can make such a structure stable, which harmonic phonons can't show.", "The remaining notes are on the crystal's structure and ground state.", "Another structure of this formula, one from the Materials Project in space group P-3m1, lies 8 meV per atom below the crystal.", "The ground state's bands, in r²SCAN+rVV10, touch or overlap only slightly, and that functional can close a real gap."]}, "run_times": {"this_property": ["Our DFT code, r²SCAN+rVV10 single point (6 atoms, 512 k-points): 33 s on 4 vCPUs (Intel Xeon).", "Our DFT code, r²SCAN+rVV10 single point, 31 runs: from 13 s (6 atoms, 512 k-points) to 71 s (12 atoms, 256 k-points) on 16 vCPUs, summing to 23 min.", "phonopy, phonon spectrum and thermal properties from given force constants (6 atoms): 2 s on 4 vCPUs (AMD EPYC).", "phonopy, phonon density of states from given force constants (6 atoms): 2 s on 4 vCPUs (AMD EPYC).", "Together these used 6.1 vCPU-hours."]}}